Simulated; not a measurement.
{"material": "monolayer antimonene on Ti(0001)", "family": "contacts to monolayer semiconductors", "design": {"channel": "antimonene", "contact": "Ti", "face": null}, "method": "r²SCAN+rVV10 with PAW at 420 eV and 0.1 eV of Gaussian smearing relaxes one sheet on a slab at least 6.5 Å thick, from a structure that the learned potential PET-MAD has chosen and relaxed. A metal's values are the mean of two thicknesses. The free sheet's band edges are HSE06's, with spin–orbit shifts from r²SCAN in VASP.", "check_against_measurements": {"summary": "Against published spectra of 18 monolayers on clean conductors (such as those of Bruix et al.), hole barriers were 0.20 eV off (root mean square, and 0.64 at worst), and the change from one channel to another 0.13 eV off, while three monolayer transistors' electron barriers (Xing et al. and Liu et al.) were 0.16 to 0.63 eV under the calculated ones. The change from one contact to another is much less sure: in those spectra it was 0.23 eV off, no better than predicting no change (0.20), and in devices, mostly of thicker flakes that were calculated as one sheet, it was 0.34 eV off against 0.42, a gain that rests on one laboratory's series, with only 5 of 14 large calculated changes measured at half their size or more. One more measured contact gave no result, as its relaxation didn't settle. A later comparison, with one spectrum each of MoSSe, WSSe, PtTe₂, phosphorene, arsenene and PbI₂ (such as that of Sakano et al.), was worse: their hole barriers were 0.38 eV off (0.73 for phosphorene), and a change of channel 0.41 eV, against 0.73 for predicting none. Beyond those, only the dichalcogenides of Mo and W, PtSe₂, InSe and GaSe were compared. The other properties, the metallic compounds and most of the other contacts weren't.", "properties": {"electron barrier": {"bar": "missed, with an error of 0.23 eV in a change of contact in spectra, against 0.20 for predicting no change, though it met the bar in devices and, over all the spectra, for a change of channel", "least_change_taken_as_resolved": "0.45 eV"}, "hole barrier": {"bar": "missed, with an error of 0.23 eV in a change of contact in spectra, against 0.20 for predicting no change, though it met the bar in devices and, over all the spectra, for a change of channel", "least_change_taken_as_resolved": "0.45 eV"}}, "failed": {"a barrier's change between two contacts, against spectra": "an error in a change of 0.23 eV, against a bar of 0.40 and 0.20 for predicting no change, though it beat that against devices"}}, "no_result": "The atoms were still rearranging after 47 steps of relaxation.", "run_times": ["starting structure from the learned potential PET-MAD, 2 runs (126 to 151 atoms): 195 to 216 s each on 16 vCPUs (AMD EPYC).", "r²SCAN+rVV10 relaxation in our DFT code, 5 runs (126 to 151 atoms): 2,882 to 6,007 s each on 60 vCPUs (AMD EPYC, Intel Xeon).", "r²SCAN+rVV10 single point in our DFT code (126 atoms): 286 s on 60 vCPUs (AMD EPYC).", "r²SCAN+rVV10 single points on the whole and its two parts in our DFT code (126 atoms): 382 s on 60 vCPUs (AMD EPYC)."]}